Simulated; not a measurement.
{"formula": "K3SrNp2O9", "space_group": "P-3m1", "property": "magnetic ground state among collinear orders", "method": {"name": "r²SCAN", "program": "dft", "known_error": "On compounds of Ce, Yb and the actinides in our tests, it told rightly whether a magnet has a net moment or is an antiferromagnet in 29 of 41, and gave moments to 30 of 43 that have no magnetic order."}, "notes": ["The moments are spins alone, and a site's is that within a sphere whose radius is about 0.4 of its atom's shortest bond.", "The values with spin–orbit coupling rest on a further run, with no atom moved and the spins started along c. All the others leave it out.", "A partly filled 5f shell has several states in r²SCAN, and a calculation can end in one that is up to 0.1 eV per atom above the lowest, with another gap and another ranking of the magnetic orders.", "The moments on neptunium are the spins alone, without the orbital moment, which opposes the spin and is usually as large or larger. The real moments on neptunium, and their order, may be quite different, or they may vanish.", "r²SCAN can give a metal moments that are too large, or that the real one lacks, and can choose the wrong order."], "caution": "Some of these results are doubtful; see the notes after them.", "values": {"magnetic_order": "antiferromagnetic", "kind_of_order_is_decided_in_this_method": true, "net_moment_μB_per_formula_unit": 0.0, "site_moments_μB": {"Np": [0.53, -0.53]}, "with_spin_orbit": {"sizes_of_spin_moments_μB": {"Np": 0.46}}, "without_it_on_the_same_k_points": {"sizes_of_spin_moments_μB": {"Np": 0.53}}, "list_of_orders": [{"order": "the ground state's order (spins opposed in all of the Np–Np pairs at 4.27 Å and all at 6.27 Å)", "energy_meV_per_magnetic_atom": -4.7}, {"order": "spins opposed in all of the Np–Np pairs at 4.27 Å and none at 6.27 Å", "energy_meV_per_magnetic_atom": -4.6}, {"order": "spins opposed in 2/3 of the Np–Np pairs at 4.27 Å and 1/3 at 6.27 Å", "energy_meV_per_magnetic_atom": -3.2}, {"order": "spins opposed in 2/3 of the Np–Np pairs at 4.27 Å and 2/3 at 6.27 Å", "energy_meV_per_magnetic_atom": -3.1}, {"order": "parallel spins", "energy_meV_per_magnetic_atom": 0}]}, "structure": {"cell": {"a": 6.129, "c": 7.571}, "sites": [["K", "1a", 0, 0, 0], ["K", "2d", "1/3", "2/3", 0.3385], ["Sr", "1b", 0, 0, 0.5], ["Np", "2d", "1/3", "2/3", 0.8419], ["O", "3e", 0.5, 0, 0], ["O", "6i", 0.1824, 0.8176, 0.6937]], "relaxed_in": "r²SCAN", "starting_structure": "a calculated one from the Alexandria database"}, "ground_state": {"method": "r²SCAN", "program": "dft", "energy_above_hull_meV_per_atom": 61}, "notes_on_the_results": {"notes": ["By their coarse meshes of k-points, the list's energies can be several meV off.", "Spins are opposed in all of the Np–Np pairs at 4.27 Å and in none at 6.13 Å. The spins form alternating (001) layers, 2.4 to 5.2 Å apart. The pairs that O bridges at over 140° are Np–O–Np at 4.27 Å (180°), all opposed.", "This is the lowest state found from 13 collinear starts. The list's distances and energies, per Np, are from rougher runs with fewer k-points, on the structure relaxed from parallel spins. With the full k-points, and relaxed only where that promised a gain, this state lies 4.8 meV per Np below parallel spins. Relaxing this order promised next to no gain, so its structure is the one to which the parallel start relaxed. The list leaves out further states, from −1.6 up.", "The ground state's Fermi level lies less than 0.1 eV above a gap of about 0.8 eV, with 1 electron between them for every 15 atoms, and less than 0.1 eV below a gap of about 1.4 eV, with 1 hole between them for every 15 atoms. r²SCAN puts the filled 5f levels of neptunium too high and the empty ones too low, which can close a gap. Such salts are usually insulators, so the real crystal may well have a gap."]}}